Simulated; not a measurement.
{"formula": "Y4GaS3", "space_group": "I4/mmm", "property": "orbital make-up of the electronic states", "method": {"name": "r²SCAN, with Löwdin's projections of the states", "program": "our DFT code", "known_error": "In our tests on 61 crystals, our DFT code and VASP agreed within 0.05 eV on a centre and 1 point on a share nine times in ten, but another choice of orbitals often changes a share by 10 to 60% of itself, and typically moves a centre by 0.1 eV, or by 0.3 for an early metal's d and 0.7 for a metal's p."}, "notes": ["Our DFT code projects the states on free atoms' orbitals, made orthogonal by Löwdin's method, and our own script averages over energy, so counts and shares are approximate.", "A shell's centre is the mean energy of the middle 80% of its filled states, over all its element's atoms, and its marks are the means around their 10% and 90% points. Its count includes its share of the bonds, so a formally empty shell has one too.", "Energies are from the Fermi level, and states are counted down to −17 eV. A shell may have gaps between its marks, so its centre is a mean and needn't be a level. Weight in a distant band can pull a mark far out, and the centre too.", "Densities of states are of both spins, and are converged to about 5%, except beside narrow peaks and in dips. Those at the Fermi level are averaged over about 0.1 eV, so beside a steep edge they take in its tail.", "The rest of the states lies in shells that aren't named, such as most elements' outer s, or in no orbital, as between the atoms. Most metals' empty p shells aren't projected on, so their neighbours' counts and shares take in part of that weight.", "The d shell of Y is wide enough to take in part of the neighbours' states, so its weight in the filled states and at the Fermi level can be too high."], "structure": {"cell": {"a": 5.628, "c": 11.288}, "sites": [["Y", "4c", 0, 0.5, 0], ["Y", "4e", 0, 0, 0.2508], ["Ga", "2a", 0, 0, 0], ["S", "2b", 0, 0, 0.5], ["S", "4d", 0, 0.5, 0.25]], "relaxed_in": "r²SCAN", "starting_structure": "a calculated one, made by putting other elements into a structure from the Materials Project or the Crystallography Open Database and relaxing it with the learned potential PET-OMat"}, "values": {"filled_shells": {"Y 4d": {"electrons_per_atom": 2.1, "centre_eV": null, "lower_mark_eV": null, "upper_mark_eV": -0.7}, "Ga 4s": {"electrons_per_atom": 1.2, "centre_eV": -6.19, "lower_mark_eV": -6.9, "upper_mark_eV": -5.0}, "Ga 4p": {"electrons_per_atom": 2.5, "centre_eV": -1.26, "lower_mark_eV": -3.5, "upper_mark_eV": -0.6}, "S 3p": {"electrons_per_atom": 4.7, "centre_eV": -5.02, "lower_mark_eV": -6.0, "upper_mark_eV": -4.3}}, "states_at_the_fermi_level_per_eV_per_atom": 0.23, "mean_states_per_eV_per_atom_in_ranges_from_the_fermi_level": {"−1.5 to 0 eV": 0.49, "−0.3 to 0 eV": 0.22, "0 to 0.3 eV": 0.27, "0 to 1.5 eV": 0.41}, "shares_at_the_fermi_level_percent": {"Y 4d": 77, "Ga 4p": 10, "S 3p": 7, "the rest": 6}, "states_at_the_fermi_level_per_eV_per_atom_of_its_element": {"Y 4d": 0.36, "Ga 4s": 0.002, "Ga 4p": 0.19, "S 3p": 0.042}}, "ground_state": {"method": "r²SCAN", "program": "our DFT code", "energy_above_hull_meV_per_atom": 0, "magnetic_order": "none"}, "notes_on_the_results": {"notes": ["Part of Y 4d lies far down, among the s bands, which pull its lower mark down to −9.6 eV, and can pull its centre too, which comes out at −3.33 eV, so neither is given as a value.", "Within 1.5 eV of the Fermi level the density of states, per eV and atom and averaged over about 0.1 eV, is highest (1.00) at −1.25 eV. It stays above half of that from −1.63 to −0.93 eV, which reaches beyond those 1.5 eV. Within 1.5 eV of the Fermi level it is lowest (0.22) at −0.55 eV."]}, "run_times": {"this_property": ["Our DFT code, r²SCAN single point with density of states (8 atoms, 7×7×7 k-mesh, 13×13×13 k-mesh for the density of states): 12 s on 16 vCPUs (AMD EPYC)."]}}